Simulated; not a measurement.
{"series": "A molecule parts over two of the surface's atoms (the proton's relay: H₂O; the surface: hydroxylated α-Al₂O₃(1-102), with 4.1 terminal OH and 4.1 bridging OH per nm²; the atoms to which its halves are drawn: Al and OH)", "what_changes": "the etchant", "about": "These values are gathered from the members' own records, and the series may have further members that aren't given here. A pair of members is compared in the methods that have both. The methods disagree on it if two put it in opposite orders, each by more than any stated margin, and it's otherwise too close to tell if one is within that margin. Signs are counted likewise. A percentage is null where the mean size is within the margin. Agreement between methods doesn't show that they're right.", "quantities": [{"quantity": "the adsorption energy, in eV", "methods_and_checks": ["Plane-wave PAW DFT on slabs in VASP 6.6.1, with no zero-point terms. A learned potential proposed the structures, r²SCAN+rVV10 converged them, and any other method is a single point on those. This sort of step hasn't been checked against measurements. Where 17 saddles from the same search were set against experiments, mostly for small molecules on silicon and metals, r²SCAN+rVV10's energy from the gas was off by 0.38 eV on average (70% of their mean size), and too low in 16. These checks, and any counts of repeated searches, are from calculations in our DFT code, another code. The quickest 26 of 28 steps that were searched afresh in both codes had the same sort of outcome, though in one a search found only a part of the path. Their r²SCAN+rVV10 barriers and other energies differed by a mean 0.018 eV (under 2%), and by at most 0.05 eV but for two reaction energies (0.13 and 0.28 eV), whose searches probably found different products. The other 2 weren't compared. RPBE has no dispersion term, so can put a state that dispersion binds, as it does a large adsorbed molecule, far too high. The methods' agreement is therefore also counted without it."], "members": [{"member": "HCl", "note": "Its own record lists a doubt.", "r²SCAN+rVV10": -2.57, "HSE06-D3(BJ)": -2.46, "rev-vdW-DF2": -2.32, "RPBE": -1.31}, {"member": "HF", "note": "Its own record lists a doubt. Its path starts with one bond already parted, for which no saddle was located.", "r²SCAN+rVV10": -2.85, "HSE06-D3(BJ)": -2.65, "rev-vdW-DF2": -2.54, "RPBE": -1.55}], "agreement": {"margin": 0.03, "all methods but RPBE": {"on_each_member's_sign": {"agree": 2, "disagree": 0}, "on_each_pair's_order": {"agree": 1, "disagree": 0}}, "all methods": {"on_each_member's_sign": {"agree": 2, "disagree": 0}, "on_each_pair's_order": {"agree": 1, "disagree": 0}}, "HSE06-D3(BJ) against r²SCAN+rVV10": {"on_each_member's_sign": {"agree": 2, "disagree": 0}, "on_each_pair's_order": {"agree": 1, "disagree": 0}, "mean_difference": 0.155, "mean_absolute_difference_as_percent_of_the_mean_size": 5.7, "mean_absolute_difference_in_changes_between_members_as_percent_of_their_mean_size": 32.1}, "rev-vdW-DF2 against r²SCAN+rVV10": {"on_each_member's_sign": {"agree": 2, "disagree": 0}, "on_each_pair's_order": {"agree": 1, "disagree": 0}, "mean_difference": 0.28, "mean_absolute_difference_as_percent_of_the_mean_size": 10.3, "mean_absolute_difference_in_changes_between_members_as_percent_of_their_mean_size": 21.4}, "RPBE against r²SCAN+rVV10": {"on_each_member's_sign": {"agree": 2, "disagree": 0}, "on_each_pair's_order": {"agree": 1, "disagree": 0}, "mean_difference": 1.28, "mean_absolute_difference_as_percent_of_the_mean_size": 47.2, "mean_absolute_difference_in_changes_between_members_as_percent_of_their_mean_size": 14.3}}}, {"quantity": "the reaction energy, in eV", "methods_and_checks": ["Plane-wave PAW DFT on slabs in VASP 6.6.1, with no zero-point terms. A learned potential proposed the structures, r²SCAN+rVV10 converged them, and any other method is a single point on those. This sort of step hasn't been checked against measurements. Where 17 saddles from the same search were set against experiments, mostly for small molecules on silicon and metals, r²SCAN+rVV10's energy from the gas was off by 0.38 eV on average (70% of their mean size), and too low in 16. These checks, and any counts of repeated searches, are from calculations in our DFT code, another code. The quickest 26 of 28 steps that were searched afresh in both codes had the same sort of outcome, though in one a search found only a part of the path. Their r²SCAN+rVV10 barriers and other energies differed by a mean 0.018 eV (under 2%), and by at most 0.05 eV but for two reaction energies (0.13 and 0.28 eV), whose searches probably found different products. The other 2 weren't compared. RPBE has no dispersion term, so can put a state that dispersion binds, as it does a large adsorbed molecule, far too high. The methods' agreement is therefore also counted without it."], "members": [{"member": "HCl", "note": "Its own record lists a doubt. It's to the lowest product found, which is at another bond or site than the path. The path's own is -0.01 eV in r²SCAN+rVV10.", "r²SCAN+rVV10": -0.34, "HSE06-D3(BJ)": -0.46, "rev-vdW-DF2": -0.31, "RPBE": -0.28}, {"member": "HF", "note": "Its own record lists a doubt.", "r²SCAN+rVV10": -0.56, "HSE06-D3(BJ)": -0.51, "rev-vdW-DF2": -0.52, "RPBE": -0.62}], "agreement": {"margin": 0.03, "all methods but RPBE": {"on_each_member's_sign": {"agree": 2, "disagree": 0}, "on_each_pair's_order": {"agree": 1, "disagree": 0}}, "all methods": {"on_each_member's_sign": {"agree": 2, "disagree": 0}, "on_each_pair's_order": {"agree": 1, "disagree": 0}}, "HSE06-D3(BJ) against r²SCAN+rVV10": {"on_each_member's_sign": {"agree": 2, "disagree": 0}, "on_each_pair's_order": {"agree": 1, "disagree": 0}, "mean_difference": -0.035, "mean_absolute_difference_as_percent_of_the_mean_size": 18.9, "mean_absolute_difference_in_changes_between_members_as_percent_of_their_mean_size": 77.3}, "rev-vdW-DF2 against r²SCAN+rVV10": {"on_each_member's_sign": {"agree": 2, "disagree": 0}, "on_each_pair's_order": {"agree": 1, "disagree": 0}, "mean_difference": 0.035, "mean_absolute_difference_as_percent_of_the_mean_size": 7.8, "mean_absolute_difference_in_changes_between_members_as_percent_of_their_mean_size": 4.5}, "RPBE against r²SCAN+rVV10": {"on_each_member's_sign": {"agree": 2, "disagree": 0}, "on_each_pair's_order": {"agree": 1, "disagree": 0}, "mean_difference": 0.0, "mean_absolute_difference_as_percent_of_the_mean_size": 13.3, "mean_absolute_difference_in_changes_between_members_as_percent_of_their_mean_size": 54.5}}}]}